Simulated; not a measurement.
{"what": "The least recoil energy that knocks WF₂ off a surface, as in sputtering and in the ion step of plasma atomic layer etching", "surface": "bare W(110), then modified (added F: 6 in the cell, or 7.1 per nm²)", "kick": "It's given to the group WF₂, led by its W, with ligands that it shared with its neighbours, along the outward normal. All its atoms get the same velocity, whereas a real collision usually hits one. Of a recoil of the W alone, only 83% would be the motion of the group as a whole, so its threshold could be quite different.", "series": "Other records change the material, its ending, the modifier, its coverage, the kicked atoms or the angle.", "method": "Born–Oppenheimer molecular dynamics in plane-wave PAW DFT, with r²SCAN in VASP, a cutoff of 400 eV and no dipole correction. It has a shifted 2×2 mesh, Gaussian smearing of 0.2 eV, whose free energy it follows, and the PAW files F and W.", "search": "The kicked atoms are given one common velocity, and the rest start still, at 0 K. Velocity Verlet moves them on VASP's forces, with no thermostat and a time step that keeps each move under about 0.1 Å. As bonds stretch, the electrons are solved again from spin-polarised starts, and a lower state is taken. A trial near the threshold then goes back to about where that state became the lower. The energy that it still gains is added to the outward motion of the kicked atoms and their ligands. A trial ends once the leading atom has turned back, or has come clear, with whatever it carries, by 2.5 Å more than the covalent radii's sum and at least 4 Å, or by 0.8 Å less once it's over the whole slab and pulled by under 0.2 eV/Å. One that does neither in 1.6 ps or 700 steps, or that nears the slab's next image, counts as not leaving. One that is clear counts as leaving if it has energy to spare. That is its kinetic energy along the normal, less the binding that remains and the numerical drift of the total energy, of which a hot molecule, or one with atoms that weren't kicked, is charged only its rise's share. The binding comes from the slab and the fragment calculated apart, each neutral and as it stands. Kicks are tried until one that takes it off and one that doesn't lie within 6%. That assumes that a stronger kick never does less, which can fail where the atom runs into others or can take them with it. Where that seemed likely, a weaker kick was tried too.", "limits": "This is one site and one direction, and counts only the first flight. What leaves is taken to be neutral, and the electrons stay in their lowest state that was found. Their total spin is free to change, which a real flight may be too quick for, and would then cost more. There are no vibrations, which would spread the threshold, and no spin–orbit coupling, which would lower it for a heavy open-shell atom. It isn't the ion energy at which sputtering begins, since an ion passes on only part of its energy, and that has to be turned outwards.", "check_against_measurements": "Three thresholds in r²SCAN were checked against electron-beam damage. A threshold's largest part is the energy to free an atom, which was checked by 24 elements' cohesive energies, without zero-point or spin–orbit terms. In r²SCAN those are a mean of 0.36 eV (6%) off, and the differences between elements 0.51 eV (25%), of which 94% have the right sign. The three thresholds meet the marks that were set beforehand, but those differences miss theirs, of 20%, so a comparison between elemental solids is rough. W's own cohesive energy is 8.06 eV, 9.4% under the measured one (Kittel, 2005). Its bonds to other elements weren't checked.", "slab": "W₆₀F₆, over 85 Å². The slab was cut from the bulk crystal, with 5 atomic layers. The lowest 2 are held at the bulk's places. The modified layer is the lowest, in r²SCAN+rVV10 in our DFT code, of those that learned potentials proposed after 11,162 trial structures. A plasma leaves a layer that is less ordered, and often thicker. Its lattice is r²SCAN+rVV10's, from our DFT code. Its free atoms were relaxed in r²SCAN in VASP, to a largest force of 0.03 eV/Å.", "threshold_in_r²SCAN": {"eV": 11.8, "between_eV": [11.61, 12.25], "found": "where the spare energy vanishes, by interpolation", "the_W_leaves_just_above_it_as": "WF₂", "ratio_to_the_frozen_removal_energy": 0.94}, "the_kicked_atoms": {"about": "In r²SCAN, before the kick. Bonds are judged by distance, up to 1.25 times the covalent radii's sum, but none is counted between a compound's cations, and only one for an H on a non-metal. Bader's charges scatter by about 0.1 e between like atoms.", "kicked_mass_Da": 221.8, "depth_of_the_W_under_the_highest_atom_Å": 1.55, "bonds_to_the_rest_Å": {"W–W": [2.56, 2.66, 2.67, 2.75, 2.86, 2.97, 3.07, 3.18, 3.22, 3.31], "F–W": [2.08, 2.09, 2.33]}, "bonds_within_the_group_Å": {"W–F": [2.14, 2.35]}, "Bader_charges_e": {"the_kicked_W": 0.36, "the_whole_group": -1.02, "mean_of_the_atoms_that_hold_it": {"W": 0.2}}}, "frozen_removal_energy": {"about": "The energy to take the kicked atoms far away with every atom frozen, theirs and the slab's, as single points on the r²SCAN structure. The slab and the free atoms are each neutral, and each the lowest that a few starting spins led to. The other methods start from r²SCAN's electronic states, and only rVV10 has long-range dispersion. Nothing relaxes, so it's more than a desorption energy.", "eV": {"r²SCAN": 12.58, "r²SCAN+rVV10": 13.13, "PBEsol": 13.46, "RPBE": 10.75}, "the_methods": "agree that it costs energy", "spread_eV": 2.71, "spread_%_of_r²SCAN's": 21.5, "moments_in_r²SCAN_μB": {"free WF₂": 4, "the slab that is left": 0.04}}, "trials_in_r²SCAN": [{"kick_eV": 11.61, "after_fs": 403, "steps_calculated": 135, "highest_rise_of_the_group's_centre_Å": 4.66, "drift_of_the_total_energy_%_of_the_kick": 0.5}, {"kick_eV": 12.25, "after_fs": 335, "steps_calculated": 115, "highest_rise_of_the_group's_centre_Å": 4.77, "kinetic_energy_along_the_normal_eV": 0.65, "binding_that_remains_eV": 0.06, "spare_eV": 0.59, "gained_by_changes_of_spin_state_eV": 0.03, "drift_of_the_total_energy_%_of_the_kick": -0.1}, {"kick_eV": 17.91, "after_fs": 153, "steps_calculated": 65, "highest_rise_of_the_group's_centre_Å": 4.46, "kinetic_energy_along_the_normal_eV": 6.78, "binding_that_remains_eV": 0.17, "spare_eV": 6.59, "gained_by_changes_of_spin_state_eV": 0.01, "drift_of_the_total_energy_%_of_the_kick": 0.1}], "the_slowest_flight_that_left": {"about": "In r²SCAN, after the kick of 12.25 eV. The rise, the kinetic energy and the pull are along the normal, for the centre of mass of the kicked atoms with any ligands that hung on them, less any that have broken away. Their moment is that within the PAW spheres, which hold only part of it.", "columns": ["fs", "rise_Å", "kinetic_energy_eV", "the_cell's_potential_energy_eV", "pull_back_eV_per_Å", "moment_μB"], "rows": [[16.32, 0.52, 10.46, 1.6, 5.21, 0.0], [33.66, 1.01, 7.99, 3.46, 4.73, 0.0], [54.76, 1.52, 5.98, 5.19, 3.24, 1.7], [79.75, 2.05, 4.15, 6.44, 3.78, 2.34], [108.87, 2.54, 2.54, 7.4, 2.04, 2.9], [141.99, 3.0, 2.13, 8.27, 0.9, 3.33], [184.49, 3.52, 1.31, 9.44, 1.81, 3.42], [236.79, 4.01, 0.8, 9.83, 0.43, 3.33], [302.17, 4.52, 0.67, 9.74, 0.09, 3.29]], "hardest_pull_eV_per_Å": 5.21, "at_a_rise_of_Å": 0.52, "as_WF₂_comes_clear": {"angle_from_the_normal_deg": 34, "kinetic_energy_of_its_sideways_motion_eV": 0.3, "kinetic_energy_of_its_rotation_and_vibration_eV": 0.31, "kinetic_energy_of_the_slab_eV": 1.21, "largest_move_of_an_atom_of_the_slab_Å": 0.74}}, "tests_of_the_method": {"The frozen removal energy in r²SCAN on a shifted 4×4 mesh": {"eV": 12.7, "difference_eV": 0.12, "difference_%": 0.9}}, "structure": {"about": "In Å, with atoms counted from 0.", "cell": [[10.485, 0.0, 0.0], [-3.813, 8.088, 0.0], [0.0, 0.0, 24.5]], "symbols": ["W", "W", "W", "W", "W", "W", "W", "W", "W", "W", "W", "W", "W", "W", "W", "W", "W", "W", "W", "W", "W", "W", "W", "W", "W", "W", "W", "W", "W", "W", "W", "W", "W", "W", "W", "W", "W", "W", "W", "W", "W", "W", "W", "W", "W", "W", "W", "W", "W", "W", "W", "W", "W", "W", "W", "W", "W", "W", "W", "W", "F", "F", "F", "F", "F", "F"], "positions": [[-0.477, 4.718, 2.0], [0.0, 7.414, 2.0], [1.43, 0.674, 2.0], [1.906, 3.37, 2.0], [2.383, 6.066, 2.0], [4.289, 2.022, 2.0], [4.766, 4.718, 2.0], [5.242, 7.414, 2.0], [6.672, 0.674, 2.0], [7.149, 3.37, 2.0], [-2.86, 6.066, 2.0], [-0.953, 2.022, 2.0], [0.953, 5.392, 4.235], [5.242, 0.0, 4.235], [2.86, 1.348, 4.235], [3.336, 4.044, 4.235], [3.813, 6.74, 4.235], [5.719, 2.696, 4.235], [6.196, 5.392, 4.235], [0.0, 0.0, 4.235], [8.102, 1.348, 4.235], [-1.906, 4.044, 4.235], [-1.43, 6.74, 4.235], [0.477, 2.696, 4.235], [2.383, 6.063, 6.47], [6.671, 0.674, 6.471], [4.297, 2.019, 6.462], [4.764, 4.719, 6.466], [5.24, 7.413, 6.462], [7.151, 3.369, 6.478], [-2.861, 6.06, 6.465], [1.434, 0.674, 6.454], [-0.959, 2.026, 6.467], [-0.471, 4.714, 6.468], [0.003, 7.411, 6.466], [1.907, 3.369, 6.467], [3.808, 6.744, 8.71], [8.099, 1.348, 8.719], [5.725, 2.696, 8.717], [6.201, 5.383, 8.702], [-0.016, 0.027, 8.673], [-1.891, 4.02, 8.733], [-1.415, 6.712, 8.699], [2.865, 1.359, 8.68], [0.47, 2.714, 8.698], [0.964, 5.373, 8.726], [5.248, -0.014, 8.712], [3.344, 4.032, 8.699], [5.373, 7.348, 10.881], [-0.996, 2.029, 10.891], [7.126, 3.241, 10.927], [-2.897, 6.171, 10.803], [1.451, 0.63, 10.754], [-0.347, 4.612, 10.925], [-0.118, 7.484, 10.855], [4.259, 1.868, 10.883], [1.916, 3.432, 10.886], [2.535, 5.991, 10.892], [6.552, 0.742, 10.867], [4.771, 4.863, 10.864], [2.626, 7.415, 12.442], [3.191, 2.736, 12.469], [10.538, 6.133, 12.42], [5.337, 8.696, 12.479], [5.777, 3.922, 12.437], [-2.244, 4.831, 12.254]], "held_atoms": [0, 1, 2, 3, 4, 5, 6, 7, 8, 9, 10, 11, 12, 13, 14, 15, 16, 17, 18, 19, 20, 21, 22, 23], "kicked_atoms": [50, 64, 65], "direction_of_the_kick": [0, 0, 1], "moves_of_over_0.2_Å_by_the_end_of_the_trial_at_12.25_eV": {"W 49": [0.21, 0.12, 0.0], "W 50": [-1.0, 1.32, 5.06], "W 58": [-0.09, -0.21, -0.01], "F 60": [-0.07, -0.27, 0.16], "F 62": [-0.53, -0.17, 0.11], "F 63": [-0.66, 0.22, -0.25], "F 64": [1.5, -0.85, 4.25], "F 65": [-3.13, 0.56, 2.45]}}, "run_times": ["r²SCAN relaxation in VASP (66 atoms): 1,157 s on 32 vCPUs (AMD EPYC).", "single point in VASP (r²SCAN), 7 runs (63 to 66 atoms): 245 to 1,026 s each on 32 vCPUs (AMD EPYC, Intel Xeon).", "single points of a free atom or molecule in VASP, in several spin states (r²SCAN), 4 runs (3 atoms): 227 to 403 s each on 16 vCPUs (AMD EPYC).", "a leg of a r²SCAN trajectory in VASP, 13 runs (66 atoms): 924 to 9,218 s each on 32 vCPUs (AMD EPYC, Intel Xeon).", "single points in VASP (r²SCAN, r²SCAN+rVV10, PBEsol, RPBE), 2 runs (63 to 66 atoms): 366 to 521 s each on 32 vCPUs (AMD EPYC).", "single points of a free atom or molecule in VASP, in several spin states (r²SCAN, r²SCAN+rVV10, PBEsol, RPBE) (3 atoms): 415 s on 16 vCPUs (AMD EPYC).", "r²SCAN single point in VASP, with Bader's charges by critic2 (66 atoms): 320 s on 32 vCPUs (AMD EPYC)."]}